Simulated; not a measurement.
{"formula": "In2IrO6", "space_group": "P4_2/mnm", "property": "effective masses", "method": {"name": "r²SCAN without spin–orbit coupling or phonons, as the bare bands' conductivity masses, averaged over each edge's carriers at 300 K", "program": "The DFT code and BoltzTraP2 26.3.1", "known_error": "We have no test on magnets, whose masses depend strongly on the functional."}, "notes": ["A carrier's mass is the harmonic mean over directions.", "The distance to the next band is the least at one k-point, among the states within 0.1 eV of the edge.", "Spin–orbit coupling on its heavy atoms can change the masses markedly.", "The moments are held in their order, which a real crystal may have lost at 300 K. Another order, even of nearly the same energy, can halve or double a heavy mass.", "The remaining notes are on the crystal's structure and ground state.", "The ground state's band edges weren't searched for again with spin–orbit coupling, so its gap with that may be too wide. The ground state's two gaps alone don't show whether spin–orbit coupling has inverted the bands.", "The magnetic orders were compared without spin–orbit coupling, which is strong on Ir, and can change which is lowest.", "r²SCAN can choose the wrong magnetic order, or give one to a crystal that really has none."], "caution": "Some of these results are doubtful; see the notes after them.", "structure": {"cell": {"a": 4.741, "c": 9.828}, "sites": [["In", "4e", 0, 0, 0.3317], ["Ir", "2a", 0, 0, 0], ["O", "4f", 0.2787, 0.2787, 0], ["O", "8j", 0.3131, 0.3131, 0.3476]], "relaxed_in": "r²SCAN", "starting_structure": "a calculated one from the Alexandria database"}, "values": {"electron_mass_mₑ": 2.9, "electron_masses_by_direction_mₑ": {"in the ab plane": 2.8, "along c": 3.1}, "electron_density_of_states_mass_mₑ": 2.6, "effective_density_of_conduction_states_at_300_K_per_cm3": 1e+20, "distance_to_the_next_conduction_band_of_its_spin_eV": 0.01, "hole_mass_mₑ": 2.7, "hole_masses_by_direction_mₑ": {"in the ab plane": 4.6, "along c": 1.5}, "hole_density_of_states_mass_mₑ": 8.0, "effective_density_of_valence_states_at_300_K_per_cm3": 5.7e+20, "distance_to_the_next_valence_band_of_its_spin_eV": 0.0}, "ground_state": {"method": "r²SCAN", "program": "dft", "energy_above_hull_meV_per_atom": 62, "magnetic_order": "antiferromagnetic"}, "notes_on_the_results": {"notes": ["The gap of these bands, 0.12 eV, is well under HSE06's, 1.19, but HSE06 can overstate the gaps of such compounds, so either may be the nearer.", "The real crystal may be a metal, without these band edges.", "The magnetic cell is twice as large as the crystal's primitive cell. That folds the bands, so the next band can be the same one, brought from another wavevector.", "The remaining notes are on the crystal's structure and ground state.", "Without a U, the gap in r²SCAN of a compound with moments on an open d shell can be several times too narrow."]}, "run_times": {"this_property": ["r²SCAN single point with band energies, 6 runs (36 atoms, 192 k-points, spin-polarised): from 33 s (bands at 32 k-points) to 2.2 min (bands at 320 k-points) on 16 vCPUs (AMD EPYC), summing to 9.0 min.", "BoltzTraP2, band interpolation and Boltzmann transport (36 atoms, 22 bands, 578 irreducible k-points): 15 s on 4 vCPUs (AMD EPYC).", "Together these used 2.4 vCPU-hours."]}}